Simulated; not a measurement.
{"step": "CHCHCHCHCHO* → CHCHCHCCHO* + H*", "face": "Ir(111)", "about": "Part of a network of reactions for the thermal atomic layer deposition of Ir on itself. The slab was cut from the crystal at rev-vdW-DF2's lattice (a = 3.859 Å), and is 11.1 Å thick, with its lowest 67% of atoms held. In rev-vdW-DF2's tests of this slab with Cl, CO and an adatom, a finer k-mesh than the energies' moved an energy of adsorption by up to 0.02 eV (1.0%), a wider cell (where the site was the same) by 0.05 eV (2.3%), and more held layers by 0.06 eV (2.9%), where the percentages are of those energies' mean size.", "method": "Plane-wave PAW DFT in our DFT code. rev-vdW-DF2 made the structures and vibrations, from starts that learned potentials proposed, and r²SCAN+rVV10, optB88-vdW and RPBE are single points on those structures. optB88-vdW is close kin to rev-vdW-DF2, so their agreement shows little, and RPBE has no dispersion, so it binds large fragments too weakly. A star marks what is adsorbed. Each fragment is alone in its cell on a clean face, where a film that grows is crowded and rough. Energies are electronic, with no zero-point energy unless they say so. The slab is Ir96, with its lowest 64 atoms held, in a cell of 1.03 nm² by 27.5 Å, with a dipole correction. Its k-mesh is 2×2 shifted for structures and 3×3 shifted for energies, which are extrapolated from a Gaussian smearing of 0.2 eV. Each energy had a search for lower electronic states. rev-vdW-DF2's also tested for a magnet, and the other methods have spin only where it found one. Wavenumbers are with the slab held still, so by the reduced mass the stretch of a bond to one of its atoms is too low, by up to about half where that atom is much the lighter. Reactants and products are each at their lowest found, and apart, from runs that aren't among those timed here. Atoms count as bonded within 1.22 times the sum of their covalent radii plus 0.1 Å, and hollows of different stacking aren't told apart.", "search": "The learned potential PET-MAD began 18 scans and 40 guesses with the bonds half made, and refined the lowest, which it also tried at 24 other places. Another learned potential climbed from 32 copies of the lowest tops. DFT tried 3 of the lowest paths, and a lower one may exist. Moves between sites and conformers are taken to be faster than the step. One calculator jumped between all these structures, which is the likely cause of any warning on its trajectory's energy.", "known_errors": ["Against 15 barriers of small molecules on Ru, Rh, Ir and NiAl, derived from measurements (three are those of functionals that match molecular beams, one of them RPBE), the mean absolute error was 0.41 eV (46% of the mean size) in rev-vdW-DF2, 0.50 (55%) in r²SCAN+rVV10, 0.35 (39%) in optB88-vdW and 0.16 (18%) in RPBE. On average rev-vdW-DF2 put the 7 from the gas 0.56 eV (77%) too low, the 5 splittings on the surface 0.29 eV (31%) too low and the 3 recombinations 0.28 eV (22%) too high. In rev-vdW-DF2, 29 differences between them of over 0.2 eV (0.87 on average) were 58% off, and 86% had the right sign. So rev-vdW-DF2 missed our pass mark (0.2 eV and 25%, with differences under 50% off and 85% right in sign). RPBE met it. Trends between faces are barely tested. No measured case had a halogen, a precursor or a large ligand, or was on Mo or a silicide.", "A random 162 steps were searched again on PET-MAD alone, about three times as hard and from another seed. In rev-vdW-DF2 its top was over 0.1 eV lower (about 14% of a typical barrier) in 24, and that much higher in 11. Only 10 of the lower ones were converged saddles that lead to the products, and those were at most 0.5 eV lower.", "As a test of the program alone, VASP made r²SCAN+rVV10 single points on the same structures for 1099 steps of smaller fragments without spin. Its barriers differed from our DFT code's by a mean 0.004 eV (0.6% of their mean size), and by at most 0.03."], "outcome": "The top is a saddle that was converged on DFT's forces, with a negative curvature along its mode. DFT relaxations from its two sides gave the structures before and after it. Those could stop at 0.05 eV/Å, so either may be a shelf and no true minimum.", "top_above_the_reactants_eV": {"rev-vdW-DF2": 0.53, "r²SCAN+rVV10": 0.44, "optB88-vdW": 0.63, "RPBE": 0.54, "range": "0.19 eV, 36% of their mean size (0.19 eV without RPBE)"}, "reaction_energy_eV": {"rev-vdW-DF2": -0.2, "r²SCAN+rVV10": -0.26, "optB88-vdW": -0.19, "RPBE": -0.27, "range": "0.08 eV, 35% of their mean size (0.07 eV without RPBE)", "signs": "agree"}, "rates": {"about": "By transition-state theory, at kT/h over the highest in free energy of the top and the two sides, with no tunnelling, diffusion or count of equivalent paths. Where two fragments meet, a constant is per site, and is to be multiplied by both coverages. The adsorbate's atoms vibrate harmonically on a rigid slab, with imaginary modes and those under 50 cm⁻¹ raised to that, which understates the entropy of what is loosely bound.", "°C": [200, 300, 400], "forward": {"rev-vdW-DF2_zero_point_change_to_the_top_eV": -0.17, "rev-vdW-DF2_prefactor_over_the_top_at_300_°C_per_s": "1.3e+13", "log10_rate_constant_per_s": {"rev-vdW-DF2": [9.2, 10.0, 10.5], "r²SCAN+rVV10": [10.1, 10.7, 11.2], "optB88-vdW": [8.1, 9.1, 9.8], "RPBE": [9.0, 9.8, 10.4], "range": [2.0, 1.6, 1.4], "range_without_RPBE": [2.0, 1.6, 1.4]}}, "backward": {"rev-vdW-DF2_zero_point_change_to_the_top_eV": -0.04, "rev-vdW-DF2_prefactor_over_the_top_at_300_°C_per_s": "3.2e+12", "log10_rate_constant_per_s": {"rev-vdW-DF2": [5.2, 6.5, 7.4], "r²SCAN+rVV10": [5.6, 6.8, 7.6], "optB88-vdW": [4.3, 5.7, 6.7], "RPBE": [4.3, 5.7, 6.8], "range": [1.3, 1.1, 0.9], "range_without_RPBE": [1.3, 1.1, 0.9]}}}, "in_rev-vdW-DF2": {"apart": {"CHCHCHCHCHO*": "C to 2 Ir; C to 1 Ir (×4); O to 1 Ir", "CHCHCHCCHO*": "C to 2 Ir (×2); C to 1 Ir (×2); O to 1 Ir", "H*": "H to 1 Ir"}, "along_the_path": {"before": {"eV_against_the_top_on_the_structures_mesh": -0.05, "parting_C7–H8_Å": 1.18, "bonded": "C to 2 Ir (×2); C to 1 Ir (×3); H to 1 Ir; O to 1 Ir"}, "top": {"eV_against_the_top_on_the_structures_mesh": 0.0, "parting_C7–H8_Å": 1.42, "bonded": "C to 2 Ir (×2); C to 1 Ir (×3); H to 1 Ir; O to 1 Ir"}, "after": {"eV_against_the_top_on_the_structures_mesh": -0.44, "parting_C7–H8_Å": 2.85, "bonded": "C to 2 Ir (×2); C to 1 Ir (×3); H to 3 Ir; O to 1 Ir"}}, "at_the_top": {"bonds_to_the_slab_Å": {"C1–Ir(s)": [2.04, 2.19], "C3–Ir(s)": [2.21], "C5–Ir(s)": [2.11], "C7–Ir(s)": [2.08, 2.35], "H8–Ir(s)": [1.68], "C9–Ir(s)": [2.2], "O11–Ir(s)": [2.07]}, "own_bonds_Å": {"C1–C3": 1.43, "C3–C5": 1.51, "C5–C7": 1.47, "C7–C9": 1.46, "C9–O11": 1.35}, "bader_charge_e": -0.69, "bader_charges_e": {"C1": -0.23, "C3": -0.07, "C5": -0.06, "C7": -0.21, "C9": 0.55, "O11": -0.96}, "work_function_eV": {"clean": 5.75, "with_it": 4.9}, "d_band_centre_of_the_bonded_atoms_when_clean_eV": -2.13, "largest_move_of_a_slab_atom_Å": 0.17, "wavenumbers_cm-1": "642i 175 191 244 291 328 392 423 444 488 529 572 605 628 716 807 842 858 911 942 1029 1075 1118 1129 1203 1254 1301 1324 1869 2958 2973 2978 2984", "structure_Å": "C1 0.00 0.00 1.73; H2 0.83 -0.41 2.33; C3 -1.33 -0.35 2.14; H4 -1.42 -1.12 2.92; C5 -2.49 0.60 2.00; H6 -2.49 1.44 2.71; C7 -3.79 -0.02 1.69; H8 -3.69 -1.44 1.75; C9 -5.15 0.29 2.12; H10 -5.31 1.03 2.92; O11 -6.08 -0.69 2.06; Ir(s) -0.89 -1.24 0.16; Ir(s) 0.44 1.17 0.12; Ir(s) -2.30 1.21 -0.01; Ir(s) -3.64 -1.32 0.07; Ir(s) -5.05 1.17 0.10; Ir(s) -6.40 -1.20 0.08"}}, "run_times": ["a search for a fragment's poses with the learned potential PET-MAD (107 atoms): 816 s on 16 vCPUs (AMD EPYC).", "a search for a step's saddles with the learned potential PET-MAD (107 atoms): 1,184 s on 16 vCPUs (AMD EPYC).", "rev-vdW-DF2 search for a saddle and its ends in our DFT code, with the learned potential PET-MAD choosing the steps (107 atoms): 1,352 s on 16 vCPUs (AMD EPYC).", "rev-vdW-DF2 relaxation of a slab in our DFT code (96 atoms): 58 s on 16 vCPUs (AMD EPYC).", "rev-vdW-DF2 single point on a slab in our DFT code, with a search for lower electronic states, 3 runs (96 to 107 atoms): 30 to 752 s each on 16 vCPUs (AMD EPYC).", "r²SCAN+rVV10 single point on a slab in our DFT code, with a search for lower electronic states, 2 runs (96 to 107 atoms): 206 to 493 s each on 16 vCPUs (AMD EPYC).", "optB88-vdW single point on a slab in our DFT code, with a search for lower electronic states, 2 runs (96 to 107 atoms): 52 to 116 s each on 16 vCPUs (AMD EPYC).", "RPBE single point on a slab in our DFT code, with a search for lower electronic states, 2 runs (96 to 107 atoms): 39 to 87 s each on 16 vCPUs (AMD EPYC).", "searches for saddles and their ends with a learned potential, and not DFT (107 atoms): 12 s on one shared H100.", "rev-vdW-DF2 force constants of an adsorbate by finite differences in our DFT code, 2 runs (107 atoms): 996 to 1,137 s each on 16 vCPUs (AMD EPYC)."]}